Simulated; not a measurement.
{"formula": "AgIn3Ga", "space_group": "Cmce", "property": "relaxed structure and formation energy", "method": {"name": "r²SCAN", "program": "dft", "known_error": "On alloys and other crystals with few anions or none in our tests, it missed measured formation enthalpies by 0.05 eV per atom and volumes by 1.5% on average. Its competing phases and elements may have used any of our builds. Put on one zero, their energies agreed within 0.13 meV per atom in nine of ten, but about one magnetic run in fifty ended in another state."}, "notes": ["The hull is built from a list of measured and predicted phases of these elements, in the same method. Most of those were relaxed by a learned potential and then loosely by DFT, which in a few left the potential's cell as it was.", "In our tests the cohesive energies of 22 transition metals missed by 0.4 eV per atom on average, and a compound carries its elements' errors in proportion.", "The states at the Fermi level are averaged over about 0.1 eV.", "A label such as In1 counts that element's sites, in the structure's order.", "The formation energy is relative to fcc Ag, tetragonal In and α-Ga.", "Our list of phases has no other structure of this formula, so none was compared."], "values": {"formation_energy_eV_per_atom": 0.036, "energy_above_hull_meV_per_atom": 75, "cohesive_energy_eV_per_atom": 2.55, "band_gap_eV": 0.0, "states_at_fermi_level_per_eV_per_atom": 0.38, "unenhanced_sommerfeld_coefficient_mJ_per_K2_per_mol_of_atoms": 0.89, "density_g_per_cm3": 7.52, "volume_Å3_per_atom": 23.05, "magnetic_order": "none", "dimensions_of_bonding": 3, "is_polar": false, "nearest_neighbours_Å": {"Ga–Ga": 2.55, "Ag–Ag": 2.86, "In–Ga": 2.86, "Ag–In": 2.95}, "neighbours": {"Ag": "2 Ag at 2.86 Å and 8 In (2 at 2.95, 2 at 2.98 and 4 at 3.01 Å)", "In1": "4 Ag (2 at 2.98 and 2 at 3.01 Å), 2 Ga at 3.36 Å and 8 In at 3.43 to 3.69 Å", "In2": "2 Ga at 2.86 and 2.92 Å, 2 Ag at 2.95 and 3.01 Å and 7 In (1 at 2.97 and 6 at 3.35 to 3.62 Å)", "Ga": "1 Ga at 2.55 Å and 6 In (2 at 2.86, 2 at 2.92 and 2 at 3.36 Å)"}, "lowest_mixture_of_other_formulas": [{"formula": "Ag3In8Ga", "space_group": "Pm-3m", "share_of_atoms": 0.8, "formation_energy_eV_per_atom": -0.05, "structure_is_from": "Alexandria"}, {"formula": "Ga", "share_of_atoms": 0.133}, {"formula": "In", "share_of_atoms": 0.067}], "energy_above_that_mixture_meV_per_atom": 75}, "structure": {"cell": {"a": 17.094, "b": 9.443, "c": 5.713}, "sites": [["Ag", "8e", 0.25, 0.2517, 0.25], ["In", "8d", 0.1817, 0, 0], ["In", "16g", 0.1059, 0.1572, 0.5091], ["Ga", "8f", 0, 0.1165, 0.1131]], "relaxed_in": "r²SCAN", "before_relaxation": {"source": "a calculated one from the Alexandria database", "space_group": "Cmce", "cell": {"a": 16.575, "b": 9.597, "c": 5.964}, "sites": [["Ag", "8e", 0.25, 0.2455, 0.25], ["In", "8d", 0.1825, 0, 0], ["In", "16g", 0.1022, 0.1578, 0.5454], ["Ga", "8f", 0, 0.098, 0.1496]]}}, "notes_on_the_results": {"notes": ["DFT reaches this structure both by itself and after a learned potential has taken the relaxation's first steps. No distortion of lower symmetry was looked for, except any that an order of spins or orbitals brings, so the crystal may be unstable against one.", "No moments survive from a start with parallel spins."]}, "run_times": {"relaxation_and_ground_state": ["The learned potential PET-MAD, first guess at the structure, which DFT may not use (20 atoms): 15 s on 4 vCPUs (AMD EPYC).", "r²SCAN single point, 3 runs (20 atoms): from 33 s (64 k-points, light settings) to 37 s (24 k-points, spin-polarised) on 4 vCPUs (Intel Xeon), summing to 1.8 min.", "r²SCAN single point, 2 runs (20 atoms): 18 s (192 k-points) and 26 s (64 k-points, spin-polarised, light settings) on 16 vCPUs (Intel Xeon).", "r²SCAN relaxation, 4 runs (20 atoms): from 15 s (45 k-points, 5 steps) to 66 s (96 k-points, 7 steps) on 16 vCPUs (Intel Xeon), summing to 3.2 min.", "r²SCAN single point with band energies (20 atoms, 120 k-points, bands at 104 k-points): 17 s on 16 vCPUs (AMD EPYC).", "Together these used 75 vCPU-minutes."]}}